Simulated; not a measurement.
{"title": "Co-reactant's ligand exchange, on α-cristobalite SiO₂(101) with 4.9 single silanols per nm²: first TaCl₅ binds at O–H and loses Cl as HCl; and in this step H₂O replaces the grafted group's Cl with OH, releasing HCl, helped by one H₂O from the gas, which passes the proton on", "sort": "co-reactant's ligand exchange", "process": "Steps of this sort occur in a co-reactant's half-cycle of atomic layer deposition. These molecules and this surface are one of many combinations that were calculated for comparison, and need not be a working process.", "equation": "O–TaCl₄* + H₂O + H₂O → O–TaCl₃(OH)* + HCl + H₂O", "notation": "A star marks what is bound to the surface. The atoms before a grafted atom count the surface's hydrogens that its ligands have taken, and it may be bonded to more. Energies from the gas include the helping molecule's own adsorption.", "surface": "α-cristobalite SiO₂(101) with 4.9 single silanols per nm², carrying the product of O–H* + TaCl₅ → O–TaCl₄* + HCl. Its Ta atom is bonded to one O and one OH of the face's own", "molecules": ["TaCl₅, tantalum pentachloride", "H₂O, water", "HCl, hydrogen chloride"], "series": [{"series": "on α-cristobalite SiO₂(101) with 4.9 single silanols per nm²: first MCl₅ binds at O–H and loses Cl as HCl; and in this step H₂O replaces the grafted group's Cl with OH, releasing HCl, helped by one H₂O from the gas, which passes the proton on", "what_changes": "the central atom M", "here": "Ta"}, {"series": "on α-cristobalite SiO₂(101) with 4.9 single silanols per nm²: first TaL₅ binds at O–H and loses L as HL; and in this step H₂O replaces the grafted group's L with OH, releasing HL, helped by one H₂O from the gas, which passes the proton on", "what_changes": "the ligand L", "here": "Cl"}, {"series": "on α-cristobalite SiO₂(101) with 4.9 single silanols per nm²: first TaCl₅ binds at O–H and loses Cl as HCl; and in this step H₂O replaces the grafted group's Cl with OH, releasing HCl, with or without a helper, whose own adsorption counts in energies from the gas", "what_changes": "the helping molecule", "here": "one H₂O from the gas, which passes the proton on"}], "method": {"slab": "The slab was cut from the bulk crystal, with two sheets of tetrahedra. Its lowest layers are held at the bulk's places, and their cut bonds are capped with H. Its top was annealed with the learned potential PET-MAD-S 1.6, and r²SCAN+rVV10 then chose among several forms. The cell has r²SCAN+rVV10's own lattice constants. For this record DFT relaxed all but the 40 held atoms of the slab's 116 (TaSi₃₂H₁₅O₆₄Cl₄), in a periodic cell of 12.86 by 12.86 Å at 99° (1.63 nm²) that is 27.5 Å high. Any DFT that went into making the slab beforehand, as for its lattice constants, was done in our DFT code, another plane-wave PAW code.", "dft": "Plane-wave PAW DFT in VASP 6.6.1, with a cutoff of 500 eV, the Γ point alone, Gaussian smearing of 0.01 eV and a dipole correction. Each gas is one molecule in a box, at the same cutoff. The PAW datasets are VASP's Cl_h, H_GW, O_GW_new, Si and Ta_sv_GW, whose projectors are applied in real space on slabs. Structures were converged on r²SCAN+rVV10's own forces, to 0.03 eV/Å unless a doubt says otherwise, by our optimiser, in which a learned potential only chooses the next point. Each energy is then a single point from a fresh start, with its total moment held at a whole number. Where a closed shell on a slab had orbitals that polarise easily, or a narrow gap, a start with opposed moments was tried too, and a triplet if that won, if the gap was narrow or, in r²SCAN+rVV10, if one atom had filled and empty levels close together. A molecule with a small gap was tried at other total moments. Other methods began from r²SCAN+rVV10's moments, and on a slab kept an open shell's total. The lowest state is given, and that search can miss a lower one. The values in HSE06-D3(BJ), rev-vdW-DF2 and RPBE are such single points on r²SCAN+rVV10's structures, and not those methods' own minima or saddles. RPBE has no dispersion term, so can put a state that dispersion binds, as it does a large adsorbed molecule, far too high. Short launches in RPBE start each run, seed its spins, and print the charges of r²SCAN+rVV10's orbitals, which they then hold still. Their energies and forces, of which VASP can warn, aren't used.", "search": "Paths were searched with the potential PET-MAD (PET-MAD-S 1.6, learned from r²SCAN without spin), with D3(BJ) added. From 4 choices of reacting atoms it relaxed 224 poses with the bonds half made, tried to climb from 44 of them to saddles, and drove the bonds from 20 other starts, and found 31 paths, repeats included. A second learned potential made 190 further searches for saddles and relaxed 200 poses of the adsorbed gas. 10 of the lowest paths were then tried in DFT. A path, or another reaction altogether, may exist.", "zero_point_terms": "They are harmonic, from the vibrations of 14 atoms at and around the reacting bonds, with all the others held. Each is for r²SCAN+rVV10's own states, and needn't suit a method whose value is between others. DFT's are from central differences of 0.03 Å, which soften the turning of an X–H, so that a free H₂'s or HF's reads up to about 200i cm⁻¹. "}, "known_errors": ["This sort of step missed our check against measurements. Against 4 measured apparent activation energies, of silanes with silica's OH and of water with Al–CH₃, with zero-point terms added, r²SCAN+rVV10 was off by 0.27 eV on average (31% of their mean size), and too low in 2. On the same structures the error was 0.26 eV (30%) in HSE06-D3(BJ), 0.28 eV (33%) in rev-vdW-DF2, 0.48 eV (56%) in RPBE. Of 5 differences over 0.3 eV between those cases, r²SCAN+rVV10 had the right sign in 3, and was off by 0.45 eV (55%) on average. One reference was measured in supercritical CO₂, and one is our slope through two measured rates. No barrier of a metal precursor, or on a nitride, was checked. As a rough test of energies, one molecule's ligand exchanges in r²SCAN+rVV10 released this share of a whole cycle's measured heat, which includes the film's condensation: 72% for Al₂O₃. These checks, and any counts of repeated searches, are from calculations in our DFT code, another code. On our DFT code's structures for 81 cases, VASP's barriers and energies differed from that code's by a mean 0.016 eV in r²SCAN+rVV10 (1.4% of their mean size), by 0.009 eV or less in HSE06-D3(BJ) and RPBE (under 1%), and by 0.031 eV in rev-vdW-DF2 (3%). In the 38 quickest of 64 cases that were repeated whole, r²SCAN+rVV10's values differed by a median 0.013 eV (1%). But three of those searches ended with another path or site, and had values up to fourfold, or 1.5 eV, apart.", "In 97 random steps of this kind, searched with one potential, a second search with twice the tries found a path more than 0.1 eV lower, or one with no barrier, in 16, where barriers averaged 0.9 eV. Three slower ones hadn't ended, and neither search can find a mechanism that wasn't among its routes.", "In our DFT code, a finer k-mesh moved barriers and reaction energies by under 0.01 eV on average (under 1%), and by 0.17 eV at most.", "Energies are electronic ones, extrapolated to no smearing, with no zero-point, thermal or entropy terms and no spin–orbit coupling. They hold for this slab and coverage, and the slab's size wasn't varied for this case."], "reacting_bonds": {"where_the_product's_search_began": "at the grafted Ta, with H₂O passing the proton on", "bonds_to_form": ["H118–O120", "H121–Cl114", "Ta112–O117"], "bonds_to_break": ["O120–H121", "O117–H118"], "bonds_free_to_break_or_stay": ["Ta112–Cl114"]}, "outcome": "No path for this step was found, so the barrier is unknown. One search ended thus: “The search hadn't ended after 540 DFT calculations.” The product is the lowest that a separate search with the potential found, relaxed by DFT.", "values": [{"quantity": "barrier", "definition": "No path was found.", "eV": null}, {"quantity": "adsorption energy", "definition": "The energy of the adsorbed complex less that of the reactants apart. It's negative where the gas binds. The value includes a change of the surface's own, in which O104–Ta112 parted. Only places near the reacting sites were searched.", "eV": {"r²SCAN+rVV10": -2.01, "HSE06-D3(BJ)": -1.97, "rev-vdW-DF2": -1.83, "RPBE": -1.3}, "agreement": "The slab's 3 methods with dispersion agree on the sign, and span 0.18 eV, or 9% of r²SCAN+rVV10's value. RPBE, without dispersion, has the same sign as r²SCAN+rVV10.", "zero_point_term_to_add_eV": {"r²SCAN+rVV10": 0.21}}, {"quantity": "reaction energy", "definition": "The energy of the products apart less that of the reactants apart. It's negative where the step releases energy.", "eV": {"r²SCAN+rVV10": -0.28, "HSE06-D3(BJ)": -0.23, "rev-vdW-DF2": -0.26, "RPBE": -0.33}, "agreement": "The slab's 3 methods with dispersion agree on the sign, and span 0.05 eV, or 18% of r²SCAN+rVV10's value. RPBE, without dispersion, has the same sign as r²SCAN+rVV10.", "zero_point_term_to_add_eV": {"r²SCAN+rVV10": -0.07}}], "notes": ["HSE06-D3(BJ)'s exact exchange is on VASP's coarser grid (PRECFOCK = Fast). "], "states": {"about": "All of these are r²SCAN+rVV10's, unless a key names another method. An atom's number is its place in the cell, and a bonded neighbour is any atom within about 1.3 times the sum of the covalent radii, which at a saddle can be a mere contact. Energies count from the surface before the step, with any arriving gas far away. Stiff vibrations are the harmonic ones above 1300 cm⁻¹, of the atoms around the reacting bonds alone. A slab's gap and edges are those of the whole thin slab at its k-points, surface states and underside included, so they aren't the material's own. Where a molecule has no bound empty level, its LUMO is a state of its box. The dipole is the whole cell's, and is positive where its positive end is on top. Bader's charges are from VASP's smooth valence density, in basins that critic2 found, and in tests lay up to 0.23 e from those of our DFT code (about 6% of Si's, and 10% of H's). ", "in_order": [{"state": "the surface before the step", "is": "a minimum", "lengths_Å": {"Ta112–Cl114": 2.37}, "stiff_vibrations_per_cm": [3506], "bonded_neighbours_Å": {"Ta112": "O98 1.90, O104 2.34, Cl113 2.26, Cl116 2.33, Cl115 2.35, Cl114 2.37", "Cl114": "Ta112 2.37"}, "bader_charges_e": {"Ta112": 2.68, "Cl114": -0.57}, "gap_eV": {"r²SCAN+rVV10": 3.35, "HSE06-D3(BJ)": 4.25}, "band_edges_from_the_vacuum_eV": {"r²SCAN+rVV10": {"highest_filled": -7.97, "lowest_empty": -4.62}, "HSE06-D3(BJ)": {"highest_filled": -8.6, "lowest_empty": -4.35}}, "dipole_e_Å": -0.39}, {"state": "the first arriving gas", "is": "a molecule of H₂O", "lengths_Å": {"O117–H118": 0.96}, "stiff_vibrations_per_cm": [1629, 3778, 3882], "bonded_neighbours_Å": {"O117": "H118 0.96, H119 0.96", "H118": "O117 0.96"}, "bader_charges_e": {"O117": -1.25, "H118": 0.62}, "homo_lumo_gap_eV": {"r²SCAN+rVV10": 7.19, "HSE06-D3(BJ)": 7.95}}, {"state": "the second arriving gas", "is": "a molecule of H₂O", "lengths_Å": {"O120–H121": 0.96}, "stiff_vibrations_per_cm": [1629, 3778, 3882], "bonded_neighbours_Å": {"O120": "H121 0.96, H122 0.96", "H121": "O120 0.96"}, "bader_charges_e": {"O120": -1.25, "H121": 0.62}, "homo_lumo_gap_eV": {"r²SCAN+rVV10": 7.19, "HSE06-D3(BJ)": 7.95}}, {"state": "the adsorbed complex", "is": "a minimum off the path, the lowest that was found with the gas whole, which may lie at another site", "energy_eV": -2.01, "lengths_Å": {"H118–O120": 7.39, "O120–H121": 0.98, "O117–H118": 1.0, "O117–Ta112": 2.2, "H118–O104": 1.64}, "stiff_vibrations_per_cm": [1650, 1657, 3116, 3440, 3681, 3725, 3828], "bonded_neighbours_Å": {"O104": "H108 0.97, Si81 1.64", "Ta112": "O98 1.91, O117 2.20, Cl115 2.28, Cl113 2.32, Cl116 2.33, Cl114 2.40", "O117": "H119 0.97, H118 1.00, Ta112 2.20", "H118": "O117 1.00", "O120": "H122 0.96, H121 0.98", "H121": "O120 0.98"}, "bader_charges_e": {"O104": -1.47, "Ta112": 2.71, "O117": -1.35, "H118": 0.71, "O120": -1.31, "H121": 0.68, "sum over the atoms from the gas": 0.08}, "gap_eV": {"r²SCAN+rVV10": 3.52, "HSE06-D3(BJ)": 4.42}, "dipole_e_Å": -0.14, "other_bonds_since_the_reactants": "O104–Ta112 parted"}, {"state": "the surface after the step", "is": "a minimum", "lengths_Å": {"Ta112–O117": 1.84}, "stiff_vibrations_per_cm": [3217, 3675], "bonded_neighbours_Å": {"Ta112": "O117 1.84, O98 1.92, O104 2.42, Cl113 2.26, Cl116 2.39, Cl115 2.41", "O117": "H119 0.99, Ta112 1.84"}, "bader_charges_e": {"Ta112": 2.76, "O117": -1.19}, "gap_eV": {"r²SCAN+rVV10": 4.02, "HSE06-D3(BJ)": 4.97}, "band_edges_from_the_vacuum_eV": {"r²SCAN+rVV10": {"highest_filled": -7.76, "lowest_empty": -3.74}, "HSE06-D3(BJ)": {"highest_filled": -8.41, "lowest_empty": -3.44}}, "dipole_e_Å": -0.57}, {"state": "the first leaving gas", "is": "a molecule of HCl", "lengths_Å": {"H121–Cl114": 1.28}, "stiff_vibrations_per_cm": [2971], "bonded_neighbours_Å": {"Cl114": "H121 1.28", "H121": "Cl114 1.28"}, "bader_charges_e": {"Cl114": -0.28, "H121": 0.28}, "homo_lumo_gap_eV": {"r²SCAN+rVV10": 7.8, "HSE06-D3(BJ)": 8.31}}, {"state": "the second leaving gas", "is": "a molecule of H₂O", "lengths_Å": {"H118–O120": 0.96}, "stiff_vibrations_per_cm": [1636, 3778, 3881], "bonded_neighbours_Å": {"H118": "O120 0.96", "O120": "H122 0.96, H118 0.96"}, "bader_charges_e": {"H118": 0.63, "O120": -1.24}, "homo_lumo_gap_eV": {"r²SCAN+rVV10": 7.2, "HSE06-D3(BJ)": 7.96}}]}, "structures": {"about": "Positions in Å of the reacting groups and the atoms that hold them, with the vacuum along +z. The slab is periodic in its plane, so two bonded atoms may be printed a cell apart. The minima and saddles are r²SCAN+rVV10's.", "the surface before the step": "O98 1.74 11.26 13.84; O104 4.60 11.28 14.02; Ta112 2.75 11.23 15.45; Cl113 1.02 11.48 16.88; Cl114 2.59 8.87 15.33; Cl115 3.28 13.53 15.48; Cl116 4.45 10.85 17.00", "the surface after the step": "O98 1.69 11.26 13.85; O104 4.68 11.63 14.15; Ta112 2.74 10.97 15.43; Cl113 1.05 10.47 16.85; Cl115 2.80 13.35 15.84; Cl116 4.55 10.90 17.00; O117 3.23 9.28 14.88; H119 4.04 8.77 14.65"}, "run_times": ["search for the lowest product with the learned potential PET-MAD and D3(BJ), 2 runs (118 to 122 atoms): 374 to 610 s each on 16 vCPUs (AMD EPYC, Intel Xeon).", "first guesses at the step's saddles with the learned potential PET-MAD and D3(BJ), 2 runs (118 to 122 atoms): 331 to 357 s each on 16 vCPUs (Intel Xeon).", "relaxations with a learned potential, and not DFT, 3 runs (116 to 122 atoms): 26 to 77 s each on one shared H100.", "checks of the proposed structures with the learned potential PET-MAD and D3(BJ), 3 runs (118 to 122 atoms): 34 to 237 s each on 8 vCPUs (AMD EPYC).", "r²SCAN+rVV10 relaxation in VASP, with the learned potential PET-MAD choosing the steps (112 atoms): 765 s on 16 vCPUs (AMD EPYC).", "r²SCAN+rVV10 single point in VASP, after a rough start in RPBE, 14 runs (112 to 122 atoms): 276 to 1,106 s each on 32 vCPUs (AMD EPYC, Intel Xeon).", "r²SCAN+rVV10 relaxation of a molecule in VASP, with the learned potential PET-MAD choosing the steps, 4 runs (2 to 6 atoms): 78 to 480 s each on 8 vCPUs (AMD EPYC, Intel Xeon).", "r²SCAN+rVV10 single point of a molecule in VASP, after a rough start in RPBE, 4 runs (2 to 6 atoms): 86 to 684 s each on 8 vCPUs (AMD EPYC, Intel Xeon).", "r²SCAN+rVV10 relaxation in VASP, with the learned potential PET-MAD choosing the steps, 13 runs (116 to 122 atoms): 316 to 651 s each on 32 vCPUs (AMD EPYC, Intel Xeon).", "search for the step's paths with the learned potential PET-MAD and D3(BJ) (122 atoms): 7,853 s on 16 vCPUs (AMD EPYC).", "searches for saddles and their ends with a learned potential, and not DFT, 3 runs (122 atoms): 64 to 504 s each on one shared H100.", "turning groups about their bonds, with no energies: 4 s on 4 vCPUs (AMD EPYC).", "r²SCAN+rVV10 search for saddles and their ends in VASP, with the learned potential PET-MAD choosing the steps (122 atoms): 73,519 s on 32 vCPUs (AMD EPYC).", "rev-vdW-DF2 single point of a molecule in VASP, after a rough start in RPBE, 3 runs (2 to 3 atoms): 29 to 31 s each on 8 vCPUs (AMD EPYC).", "RPBE single point of a molecule in VASP, after a rough start in RPBE, 3 runs (2 to 3 atoms): 17 s each on 8 vCPUs (AMD EPYC).", "HSE06-D3(BJ) single point of a molecule in VASP, after a rough start in RPBE, 3 runs (2 to 3 atoms): 23 to 26 s each on 8 vCPUs (AMD EPYC).", "rev-vdW-DF2 single point in VASP, after a rough start in RPBE, 3 runs (116 to 122 atoms): 545 to 1,037 s each on 16 vCPUs (AMD EPYC, Intel Xeon).", "RPBE single point in VASP, after a rough start in RPBE, 3 runs (116 to 122 atoms): 388 to 697 s each on 16 vCPUs (AMD EPYC, Intel Xeon).", "HSE06-D3(BJ) single point in VASP, after a rough start in RPBE, 3 runs (116 to 122 atoms): 610 to 2,979 s each on 32 vCPUs (AMD EPYC).", "r²SCAN+rVV10 force constants by finite differences in VASP, 3 runs (116 to 122 atoms): 3,739 to 11,243 s each on 32 vCPUs (AMD EPYC).", "r²SCAN+rVV10 force constants by finite differences in VASP, 3 runs (2 to 3 atoms): 189 to 363 s each on 8 vCPUs (AMD EPYC)."]}